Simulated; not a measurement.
{"formula": "CsTlWCl6", "space_group": "P312", "property": "effective masses", "method": {"name": "r²SCAN+U+rVV10 without spin–orbit coupling or phonons, as the bare bands' conductivity masses, averaged over each edge's carriers at 300 K", "program": "The DFT code and BoltzTraP2 26.3.1"}, "notes": ["A carrier's mass is the harmonic mean over directions.", "The distance to the next band is the least at one k-point, among the states within 0.1 eV of the edge.", "Spin–orbit coupling on its heavy atoms can change the masses markedly.", "The moments are held in their order, which a real crystal may have lost at 300 K. Another order, even of nearly the same energy, can halve or double a heavy mass.", "Values are capped at 50 mₑ. A heavier mass is only rough, and the interpolation's noise can make it far too light.", "These masses can depend strongly on the U, and with the same U two codes differed by a quarter in one of our tests. Real carriers in such a crystal may hop as small polarons, which are left out.", "The remaining notes are on the crystal's structure and ground state.", "The magnetic orders were compared without spin–orbit coupling, which is strong on W, and can change which is lowest.", "r²SCAN+U+rVV10 can choose the wrong magnetic order, or give one to a crystal that really has none."], "caution": "Some of these results are doubtful; see the notes after them.", "values": {"electron_mass_mₑ": 12, "electron_masses_by_direction_mₑ": {"in the ab plane": 8.4, "along c": "over 50"}, "electron_density_of_states_mass_mₑ": 9.6, "effective_density_of_conduction_states_at_300_K_per_cm3": 7.4e+20, "distance_to_the_next_conduction_band_of_its_spin_eV": 0.97, "hole_mass_mₑ": 2.8, "hole_masses_by_direction_mₑ": {"in the ab plane": 1.9, "along c": "over 50"}, "hole_density_of_states_mass_mₑ": 5.3, "effective_density_of_valence_states_at_300_K_per_cm3": 3.1e+20, "distance_to_the_next_valence_band_of_its_spin_eV": 0.34}, "structure": {"cell": {"a": 7.571, "c": 6.443}, "sites": [["Cs", "1a", 0, 0, 0], ["Tl", "1d", "1/3", "2/3", 0.5], ["W", "1f", "2/3", "1/3", 0.5], ["Cl", "6l", 0.4115, 0.0728, 0.7168]], "relaxed_in": "r²SCAN+U+rVV10 (U = 3 eV on W)", "starting_structure": "a calculated one from the Alexandria database"}, "ground_state": {"method": "r²SCAN+U+rVV10", "program": "dft", "energy_above_hull_meV_per_atom": 116, "magnetic_order": "antiferromagnetic", "kind_of_order_is_decided_in_this_method": false}, "notes_on_the_results": {"notes": ["Electrons: 8.38 mₑ in the ab plane and 57 along c, with a harmonic mean of 11.7. Their density-of-states mass, with all bands and valleys, is 9.55 mₑ. At the edge's own wavevector, the next band of its spin lies 1.02 eV higher. Among the states within 0.1 eV of the edge, that vertical distance falls to about 0.97 eV.", "Holes: 1.85 mₑ in the ab plane and 1400 along c, with a harmonic mean of 2.78. Their density-of-states mass, with all bands and valleys, is 5.33 mₑ. At the edge's own wavevector, the next band of its spin lies 0.45 eV lower. Among the states within 0.1 eV of the edge, that vertical distance falls to about 0.34 eV.", "The magnetic cell is twice as large as the crystal's primitive cell. That folds the bands, so the next band can be the same one, brought from another wavevector.", "The remaining notes are on the crystal's structure and ground state.", "The magnetic order is undecided, since the lowest states are too close to rank with confidence.", "The gap depends on the order: in r²SCAN+U+rVV10 and on the same k-points, another state, with a net moment of 2.0 μB per formula unit, has a gap that is 0.15 eV narrower.", "The gap in r²SCAN+U+rVV10 may be too narrow, but a U on Mo or W can also open a gap in a crystal that is really a metal."], "on_the_method": {"known_error": "We have no test on magnets or on bands as narrow as its electrons', whose masses depend strongly on the functional and the U, and whose real carriers often hop as small polarons."}}, "run_times": {"this_property": ["r²SCAN+U+rVV10 single point with band energies, 5 runs (18 atoms, 75 k-points, spin-polarised): from 12 s (bands at 1 k-point) to 4.2 min (bands at 320 k-points) on 16 vCPUs (Intel Xeon), summing to 9.7 min.", "BoltzTraP2, band interpolation and Boltzmann transport (18 atoms, 6 bands, 87 irreducible k-points): 3 s on 4 vCPUs (AMD EPYC).", "Together these used 2.6 vCPU-hours."]}}